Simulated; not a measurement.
{"formula": "Bi2ZnVO6", "space_group": "Cm", "property": "altermagnetism and spin splitting", "method": {"name": "r²SCAN+U (U = 1 eV on V)", "program": "dft", "known_error": "Its classing of a given order agreed with a second analysis for all 137 antiferromagnets in our tests, so it is as sure as the calculated order and structure."}, "notes": ["In the calculated order, spins are opposed in all of the V–V pairs at 5.33 Å and in none at 6.01 Å. The real crystal's pattern can be another.", "The values leave out spin–orbit coupling.", "The remaining notes are on the crystal's structure and ground state.", "With spin–orbit coupling a gap in r²SCAN+U is usually too narrow, so it needn't be nearer the real one than the gap without.", "r²SCAN+U can choose the wrong magnetic order, or give one to a crystal that really has none.", "A U can give moments to a compound with one d electron that really has none, as it does the metal SrVO₃, and VO₂, whose ions really pair."], "values": {"is_altermagnet": false, "largest_spin_moment_within_a_sphere_μB": 0.72}, "structure": {"cell": {"a": 7.605, "b": 7.467, "c": 6.011, "beta": 127.64}, "sites": [["Bi", "4b", 0, 0.2367, 0], ["Zn", "2a", 0.0541, 0, 0.5527], ["V", "2a", 0.5629, 0, 0.5966], ["O", "2a", 0.3922, 0, 0.7305], ["O", "2a", 0.3851, 0, 0.2432], ["O", "2a", 0.8702, 0, 0.7045], ["O", "2a", 0.8988, 0, 0.1598], ["O", "4b", 0.1351, 0.2531, 0.7267]], "relaxed_in": "r²SCAN+U (U = 1 eV on V)", "starting_structure": "a calculated one from the Alexandria database"}, "ground_state": {"method": "r²SCAN+U", "program": "dft", "energy_above_hull_meV_per_atom": 28, "magnetic_order": "antiferromagnetic"}, "notes_on_the_results": {"notes": ["It isn't an altermagnet, since a translation takes one spin's atoms to the other's, which makes the two spins' bands the same at every k-point. None of the orders that were searched is one."]}}